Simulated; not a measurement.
{"formula": "Sr2CaNpO6", "space_group": "P2_1/c", "property": "refractive index and optical absorption", "method": {"name": "r²SCAN by independent particles, moved to HSE06's gap, without excitons, local fields, phonons or spin–orbit coupling", "program": "dft", "known_error": "We have no test on magnets, and in our tests on 54 other crystals with direct gaps over 1.2 eV, it missed the refractive index measured below the gap by 3% on average."}, "notes": ["In a magnet one shift for all transitions is crude, and those within an ion's own shell, which colour many such crystals, are missing. With Np, spin–orbit coupling could lower the edge by anything from almost nothing to about 1.2 eV, and no value from this spectrum is corrected for that. If p, d or f levels of Np form a band edge, spin–orbit coupling mixes them, which can brighten a weak or forbidden transition, though not one that parity forbids. r²SCAN misplaces the f levels of Np, so the transitions from or to them are unreliable.", "Spin–orbit coupling, which is left out, splits a partly filled f shell, and may change the gap and this spectrum markedly.", "The onsets share the error of HSE06's gap. We have no test on such magnets, and in our tests on four magnetic dioxides of actinides HSE06 missed the measured gap by 0.3 eV on average.", "Coordinates of k are in the reciprocal axes of the conventional cell.", "The remaining notes are on the crystal's structure and ground state.", "A partly filled 5f shell has several states in r²SCAN, and a calculation can end in one that is up to 0.1 eV per atom above the lowest, with another gap and another ranking of the magnetic orders.", "The ground state's moments on neptunium are the spins alone, without the orbital moments that spin–orbit coupling brings. The real moments on neptunium, and their order, may be quite different, or they may vanish.", "r²SCAN puts the filled 5f levels of neptunium too high and the empty ones too low, so the real gap may be much wider than r²SCAN's, as it was by 1.5 to 2 eV in our tests of three dioxides.", "With spin–orbit coupling a gap in r²SCAN is usually too narrow, so it needn't be nearer the real one than the gap without.", "r²SCAN can choose the wrong magnetic order, or give one to a crystal that really has none."], "caution": "The crystal's structure or ground state is in some doubt; see the notes after the results.", "structure": {"cell": {"a": 5.908, "b": 6.061, "c": 10.268, "beta": 124.99}, "sites": [["Sr", "4e", 0.2355, 0.0477, 0.7479], ["Ca", "2a", 0, 0, 0], ["Np", "2d", 0.5, 0, 0.5], ["O", "4e", 0.1708, 0.1889, 0.4524], ["O", "4e", 0.2548, 0.7208, 0.4413], ["O", "4e", 0.3662, 0.0398, 0.2661]], "relaxed_in": "r²SCAN", "starting_structure": "a calculated one from the Alexandria database"}, "values": {"refractive_index_at_long_wavelengths": 1.91, "electronic_permittivity": 3.66, "refractive_index_at_589_nm": 1.95, "refractive_index_at_589_nm_by_polarisation": {"at 15° from c": 1.94, "along b": 1.95, "at 20° from a": 1.96}, "birefringence_at_long_wavelengths": 0.016, "birefringence_at_589_nm": 0.016, "abbe_number": 38, "onset_of_direct_absorption_at_1_per_μm_eV": 5.34, "onset_above_band_gap_eV": 1.1, "onset_of_direct_absorption_at_10_per_μm_eV": 5.43, "direct_absorption_at_589_nm_per_μm": 0, "efficiency_of_an_ideal_solar_cell_0.5_μm_thick_by_direct_absorption_percent": 0.0}, "ground_state": {"method": "r²SCAN", "program": "dft", "energy_above_hull_meV_per_atom": 0, "magnetic_order": "ferromagnetic", "kind_of_order_is_decided_in_this_method": false}, "notes_on_the_results": {"notes": ["Every transition is moved up by 2.12 eV, which makes the least direct gap 4.36 eV, as in HSE06. The band gap in HSE06 is 4.24 eV, and without a phonon or the flip of a spin nothing is absorbed between the two.", "The transition across r²SCAN's least direct gap, at the zone-boundary point k = (0.5, 0, 0), is forbidden or nearly so: its Kane energy 2|p|²/m is under 0.01 eV. The first transition at that point whose mean Kane energy is 1 eV or more lies 3.02 eV higher.", "Direct absorption that is under 1 per μm, but can still matter in a thick piece, begins at the least direct gap of 4.36 eV.", "The polarisations' onsets lie close together: their spread, from where one reaches 1 per μm to where all do, is 0.02 eV.", "Up to 11 eV, the mean ε₂, smoothed by 0.1 eV, has peaks of 3.8 at 6.0 eV, 4.5 at 8.1 eV and 4.4 at 8.6 eV.", "The remaining notes are on the crystal's structure and ground state.", "The magnetic order is undecided, since the lowest states are too close to rank with confidence."]}, "run_times": {"this_property": ["HSE06 single point with band energies, 2 runs (20 atoms, 24 k-points, bands at 5 k-points, spin-polarised): 3.8 to 4.7 min each on 16 vCPUs.", "PBEsol+U single point, 2 runs (20 atoms, 8 k-points, spin-polarised): 7 to 8 s each on 4 vCPUs (AMD EPYC).", "PBEsol+U search for the lowest filling of the orbitals (20 atoms, 8 k-points, spin-polarised, light settings): 81 s on 4 vCPUs (AMD EPYC).", "r²SCAN single point with independent-particle optics, 2 runs (20 atoms, 144 k-points, spin-polarised): 68 s (1 k-point for the optics, 84 empty bands) and 21 min (118 empty bands, k·p interpolation between the k-points) on 16 vCPUs (Intel Xeon).", "Together these used 8.2 vCPU-hours."]}}